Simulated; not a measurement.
{"formula": "Cu3MgFe2O8", "space_group": "R-3m", "property": "vacancy", "of": {"defect": "Fe vacancy", "charge": 0}, "method": {"name": "r²SCAN+U (U = 2.5 eV on Fe) supercell, relaxed in a fixed cell", "program": "dft", "known_error": ""}, "notes": ["The remaining notes are on the crystal's structure and ground state.", "r²SCAN binds monovalent Cu in oxides too weakly against divalent Cu and the metal, by about 0.1 eV for each Cu atom in our test against measurement. So it makes Cu₂O unstable against CuO and Cu, though the real one is stable.", "r²SCAN+U can choose the wrong magnetic order, or give one to a crystal that really has none."], "caution": "The crystal's structure or ground state is in some doubt; see the notes after the results.", "values": {"formation_energy_with_its_atom_put_in_its_element_eV": null, "element_as": null, "change_of_net_moment_muB": null}, "structure": {"cell": {"a": 5.864, "c": 14.327}, "sites": [["Cu", "9d", 0.5, 0, 0.5], ["Mg", "3a", 0, 0, 0], ["Fe", "6c", 0, 0, 0.3794], ["O", "6c", 0, 0, 0.2479], ["O", "18h", 0.158, 0.842, 0.089]], "relaxed_in": "r²SCAN+U (U = 2.5 eV on Fe)", "starting_structure": "a calculated one, made by putting other elements into a structure from the Materials Project or the Crystallography Open Database and relaxing it with the learned potential PET-OMat"}, "ground_state": {"method": "r²SCAN+U", "program": "dft", "energy_above_hull_meV_per_atom": 21, "magnetic_order": "ferrimagnetic"}, "notes_on_the_results": {"notes": ["Its energy isn't settled. It changes the moments of atoms over 5.2 Å away by up to 0.5 μB, so the supercell has left the crystal's magnetic state. In a supercell of 84 atoms that repeats every 10.1 Å, the calculation gave 4.58 eV for the vacancy, against Fe's fitted energy. The cell's net moment changed by −8.00 μB. A lone vacancy's energy in this crystal may be very different, so nothing here counts as a value. A learned potential (PET-OMat) gave DFT its first guess.", "The remaining notes are on the crystal's structure and ground state.", "The crystal comes out as a metal with its U, which suits insulators: a U favours moments, and an order of charges or orbitals that would open a gap can be missed."]}, "run_times": {"this_property": ["The learned potential PET-OMat, relaxations of a supercell with a vacancy (83 atoms, 1 defect position): 92 s on 16 vCPUs (AMD EPYC).", "r²SCAN+U relaxation in a fixed cell, 3 runs (3×3×3 k-mesh, spin-polarised): from 2.0 min (83 atoms, 4 steps) to 3.4 min (84 atoms, 5 steps) on 16 vCPUs (AMD EPYC), summing to 8.3 min.", "r²SCAN+U single point, 3 runs (spin-polarised): from 36 s (14 atoms, 1,152 k-points) to 6.9 min (83 atoms, 192 k-points) on 16 vCPUs, summing to 10 min.", "r²SCAN+U single point (14 atoms, 162 k-points, spin-polarised): 22 s on 4 vCPUs (AMD EPYC).", "Together these used 5.4 vCPU-hours.", "Its runs, timed or not, include those on the perfect crystal, but not any shared ones behind its element's energy."]}}